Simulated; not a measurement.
{"formula": "RbKTeSe4", "space_group": "Cm", "property": "Bader charges", "method": {"name": "r²SCAN+rVV10, with Bader's analysis of the density", "program": "our DFT code", "known_error": "In our tests on over 100 crystals, our DFT code's and VASP's mean charges of an element differed by 0.01 e in the median, and by about 0.3 e at most, in perchlorates, where our DFT code's match a calculation with all the electrons."}, "notes": ["A Bader charge is not an oxidation state: in a salt it's usually smaller, and in an alloy it also counts how the atoms share the space.", "Our own script averages the atoms' charges, and gives any maximum of the density on a bond between two like atoms of a non-metal or metalloid to those atoms.", "The values leave out spin–orbit coupling.", "The remaining notes are on the crystal's structure and ground state.", "Without spin–orbit coupling, a narrow gap in r²SCAN+rVV10 of a compound of Sb, Te, Hg or Tl can be too wide as well as too narrow."], "structure": {"cell": {"a": 10.777, "b": 8.463, "c": 5.264, "beta": 116.21}, "sites": [["Rb", "2a", 0, 0, 0], ["K", "2a", 0.3556, 0, 0.6678], ["Te", "2a", 0.6777, 0, 0.3327], ["Se", "4b", 0.0914, 0.2607, 0.5951], ["Se", "4b", 0.2646, 0.2578, 0.0737]], "relaxed_in": "r²SCAN+rVV10", "starting_structure": "a calculated one from the Open Quantum Materials Database"}, "values": {"mean_charges_e": {"Rb": 0.79, "K": 0.82, "Te": 0.33, "Se": -0.49}, "mean_basin_volumes_Å3": {"Rb": 26.6, "K": 21.9, "Te": 34.2, "Se": 33.2}}, "ground_state": {"method": "r²SCAN+rVV10", "program": "our DFT code", "energy_above_hull_meV_per_atom": 3, "magnetic_order": "none"}, "run_times": {"this_property": ["Our DFT code, r²SCAN+rVV10 single point with Bader charges (7 atoms, 180 k-points): 52 s on 4 vCPUs (Intel Xeon)."]}}